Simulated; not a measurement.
{"formula": "KHgSbBr6", "space_group": "P312", "property": "refractive index and optical absorption", "method": {"name": "r²SCAN+rVV10 by independent particles, moved to HSE06's gap, without excitons, local fields, phonons or spin–orbit coupling", "program": "dft", "known_error": "In our tests on 54 crystals with direct gaps over 1.2 eV, it missed the refractive index measured below the gap by 3% on average, while Abbe numbers were about a quarter too high, and absorption near the edge was often only half the measured."}, "notes": ["If p, d or f levels of Hg and Sb form a band edge, spin–orbit coupling mixes them, which can brighten a weak or forbidden transition, though not one that parity forbids.", "The onsets share the error of HSE06's gap. In our tests on 31 oxides and halides of Zn, Cd, Ga, In, Ge, Sn or Sb, HSE06's gap was nearly always narrower than the measured one, by 0.55 eV on average.", "Coordinates of k are in the reciprocal axes of the conventional cell.", "The remaining notes are on the crystal's structure and ground state.", "The gap of a halide in r²SCAN+rVV10 is typically 25 to 35% too narrow, by our tests."], "caution": "Some of these results are doubtful; see the notes after them.", "structure": {"cell": {"a": 7.234, "c": 6.899}, "sites": [["K", "1a", 0, 0, 0], ["Hg", "1d", "1/3", "2/3", 0.5], ["Sb", "1f", "2/3", "1/3", 0.5], ["Br", "6l", 0.3693, -0.0002, 0.2629]], "relaxed_in": "r²SCAN+rVV10", "starting_structure": "a calculated one from the Alexandria database"}, "values": {"refractive_index_at_long_wavelengths": 2.09, "electronic_permittivity": 4.35, "refractive_index_at_589_nm": 2.2, "refractive_index_at_589_nm_by_polarisation": {"across c": 2.21, "along c": 2.18}, "birefringence_at_long_wavelengths": 0.03, "birefringence_at_589_nm": 0.04, "abbe_number": 12, "onset_of_direct_absorption_at_1_per_μm_eV": 3.26, "onset_above_band_gap_eV": 0.47, "onset_of_direct_absorption_at_10_per_μm_eV": 3.91, "direct_absorption_at_589_nm_per_μm": 0, "efficiency_of_an_ideal_solar_cell_0.5_μm_thick_by_direct_absorption_percent": 1.0}, "ground_state": {"method": "r²SCAN+rVV10", "program": "dft", "energy_above_hull_meV_per_atom": 46, "magnetic_order": "none"}, "notes_on_the_results": {"notes": ["Every transition is moved up by 0.61 eV, which makes the least direct gap 3.26 eV, as in HSE06. The band gap in HSE06 is 2.79 eV, and without phonons nothing is absorbed between the two.", "The transition across r²SCAN+rVV10's least direct gap, at a point near k = (0.06, 0, 0.11), is weak: its Kane energy 2|p|²/m is 0.06 eV, as a mean over polarisations (0.03 across c and 0.11 along c). The first transition at that point whose mean Kane energy is 1 eV or more lies 1.40 eV higher.", "The polarisations' onsets lie close together: their spread, from where one reaches 1 per μm to where all do, is 0.07 eV.", "Up to 10 eV, the mean ε₂, smoothed by 0.1 eV, has peaks of 8.6 at 4.3 eV, 10 at 5.7 eV and 4.2 at 8.5 eV.", "Sunlight (AM1.5G) offers 3.2 mA/cm² above the band gap of 2.79 eV, of which a film 500 nm thick on a mirror, with no reflection at its front, absorbs 0.5 by direct transitions. With only the radiative loss of a perfect absorber with that gap, a film's efficiency would be 1.0%. With so indirect a gap a real film also absorbs with a phonon's help, as silicon does, and could be far more efficient.", "Spin–orbit coupling, which is left out, narrows the least direct gap by 0.06 eV, and may move the onsets by as much."]}, "run_times": {"this_property": ["HSE06 single point with band energies (9 atoms, 4×4×4 k-mesh, bands at 4 k-points): 83 s on 16 vCPUs (Intel Xeon).", "r²SCAN+rVV10 single point with independent-particle optics (9 atoms, 4×4×4 k-mesh, 97 bands, k·p interpolation between the k-points): 43 s on 4 vCPUs (Intel Xeon).", "r²SCAN+rVV10 single point with independent-particle optics (9 atoms, 4×4×4 k-mesh, 1 k-point for the optics, 22 empty bands): 31 s on 4 vCPUs (Intel Xeon).", "Together these used 27 vCPU-minutes."]}}